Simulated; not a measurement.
{"formula": "CuHP2O6", "space_group": "C2/c", "property": "relaxed structure and formation energy", "method": {"name": "r²SCAN+rVV10", "program": "dft", "known_error": "On layered crystals in our tests, it missed measured formation enthalpies by 0.08 eV per atom and volumes by 1.9% on average. Its competing phases and elements may have used any of our builds. Put on one zero, their energies agreed within 0.13 meV per atom in nine of ten, but about one magnetic run in fifty ended in another state."}, "notes": ["The hull is built from a list of measured and predicted phases of these elements, in the same method. Most of those were relaxed by a learned potential and then loosely by DFT, which in a few left the potential's cell as it was.", "In our tests the cohesive energies of 22 transition metals missed by 0.4 eV per atom on average, and a compound carries its elements' errors in proportion.", "A label such as O1 counts that element's sites, in the structure's order.", "The formation energy is relative to fcc Cu, H₂ molecules, black P (measured enthalpies usually start from red P or else from white P, which lies higher) and O₂ molecules.", "Our list of phases has no other structure of this formula, so none was compared.", "r²SCAN binds monovalent Cu in oxides too weakly against divalent Cu and the metal, by about 0.1 eV for each Cu atom in our test against measurement. So it makes Cu₂O unstable against CuO and Cu, though the real one is stable.", "r²SCAN+rVV10 puts Cu's and Ag's filled d levels too high, so such a compound's gap is typically 0.8 to 1.5 eV too narrow, and can close."], "values": {"formation_energy_eV_per_atom": -1.805, "energy_above_hull_meV_per_atom": 58, "cohesive_energy_eV_per_atom": 4.87, "band_gap_eV": 2.33, "gap_is_direct": false, "least_direct_gap_eV": 2.46, "density_g_per_cm3": 3.24, "volume_Å3_per_atom": 11.39, "magnetic_order": "none", "dimensions_of_bonding": 2, "is_polar": false, "nearest_neighbours_Å": {"H–O": 1.19, "P–O": 1.48, "Cu–O": 1.85}, "neighbours": {"Cu": "2 O at 1.85 Å (165° apart) and 2 Cu at 2.93 Å [2 more O at 2.74 Å]", "H": "2 O at 1.19 Å (175° apart)", "P": "4 O at 1.48 to 1.61 Å", "O1": "1 H at 1.19 Å and 1 P at 1.50 Å", "O2": "2 P at 1.60 and 1.61 Å (130° apart)", "O3": "1 P at 1.48 Å and 1 Cu at 1.85 Å (P–O–Cu 147°)"}, "lowest_mixture_of_other_formulas": [{"formula": "HPO3", "space_group": "Pbcm", "share_of_atoms": 0.5, "formation_energy_eV_per_atom": -1.918, "structure_is_from": "our own calculations"}, {"formula": "CuP2O6", "space_group": "C2/c", "share_of_atoms": 0.45, "formation_energy_eV_per_atom": -2.008, "structure_is_from": "the Materials Project"}, {"formula": "Cu", "share_of_atoms": 0.05}], "energy_above_that_mixture_meV_per_atom": 58}, "structure": {"cell": {"a": 10.563, "b": 9.921, "c": 4.59, "beta": 108.69}, "sites": [["Cu", "4e", 0, 0.0917, 0.25], ["H", "4e", 0, 0.6963, 0.25], ["P", "8f", 0.1857, 0.4106, 0.6449], ["O", "8f", 0.093, 0.2983, 0.6571], ["O", "8f", 0.1451, 0.4564, 0.2937], ["O", "8f", 0.1696, 0.1165, 0.2215]], "relaxed_in": "r²SCAN+rVV10", "before_relaxation": {"source": "a calculated one from the Alexandria database", "space_group": "C2/c", "cell": {"a": 10.743, "b": 11.2, "c": 4.684, "beta": 101.24}, "sites": [["Cu", "4e", 0, 0.0837, 0.25], ["H", "4e", 0, 0.6783, 0.25], ["P", "8f", 0.1937, 0.4194, 0.6823], ["O", "8f", 0.1076, 0.3165, 0.7148], ["O", "8f", 0.1537, 0.4648, 0.3513], ["O", "8f", 0.168, 0.105, 0.2309]]}}, "notes_on_the_results": {"notes": ["DFT reaches this structure both by itself and after a learned potential has taken the relaxation's first steps. No distortion of lower symmetry was looked for, except any that an order of spins or orbitals brings, so the crystal may be unstable against one.", "Through its 4 O, P shares corners with 2 P (P–O–P 130°). That count leaves out Cu.", "The strongest bonds, judged by their lengths, form layers, and the shortest contact between those is Cu–O at 2.74 Å.", "No moments survive from a start with parallel spins.", "The band gap is indirect, from the zone-boundary point k = (1, 0, 0) to Γ. The least direct gap lies at Γ. Here k is in the reciprocal axes of the conventional cell."]}, "run_times": {"relaxation_and_ground_state": ["The learned potential PET-MAD, first guess at the structure, which DFT may not use (20 atoms): 14 s on 4 vCPUs (Intel Xeon).", "r²SCAN+rVV10 single point (20 atoms, 36 k-points, spin-polarised): 18 s on 4 vCPUs (Intel Xeon).", "r²SCAN+rVV10 single point (20 atoms, 36 k-points, spin-polarised): 6 s on 16 vCPUs (AMD EPYC).", "r²SCAN+rVV10 relaxation, 4 runs (20 atoms): from 6 s (30 k-points, 5 steps) to 16 s (24 k-points, 11 steps) on 16 vCPUs (AMD EPYC), summing to 37 s.", "r²SCAN+rVV10 single point with band energies (20 atoms, 40 k-points, bands at 105 k-points): 39 s on 16 vCPUs (Intel Xeon).", "r²SCAN+rVV10 single point with band energies (20 atoms, 40 k-points, bands at 10 k-points): 18 s on 4 vCPUs (Intel Xeon).", "Together these used 25 vCPU-minutes."]}}